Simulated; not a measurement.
{"formula": "Pd3VTe4", "space_group": "P-43m", "property": "magnetic ground state among collinear orders", "method": {"name": "r²SCAN+rVV10", "program": "dft", "known_error": "On metals of V to Ni other than oxides and halides in our tests, it told rightly whether a magnet has a net moment or is an antiferromagnet in 82 of 96, made strong magnets' net moments 14% too large on average, and gave moments to 13 of 22 that have no magnetic order. Its competing phases and elements may have used any of our builds. Put on one zero, their energies agreed within 0.13 meV per atom in nine of ten, but about one magnetic run in fifty ended in another state."}, "notes": ["The moments are spins alone, and a site's is that within a sphere whose radius is about 0.4 of its atom's shortest bond.", "The polarisation is averaged over about 0.1 eV.", "Moments that are too large can reverse the polarisation's sign, as they do in iron.", "In our tests, without rVV10, r²SCAN made most magnetic metals' net moments too large, a few by over half. A weak moment can be several times too large, and even a large one may not be real."], "caution": "Some of these results are doubtful; see the notes after them.", "structure": {"cell": {"a": 5.959}, "sites": [["Pd", "3c", 0, 0.5, 0.5], ["V", "1b", 0.5, 0.5, 0.5], ["Te", "4e", 0.2446, 0.2446, 0.2446]], "relaxed_in": "r²SCAN+rVV10", "starting_structure": "a calculated one, made by putting other elements into a structure from the Materials Project or the Crystallography Open Database and relaxing it with the learned potential PET-OMat"}, "values": {"magnetic_order": "ferromagnetic", "kind_of_order_is_decided_in_this_method": true, "net_moment_μB_per_formula_unit": 1.62, "magnetisation_T": 0.089, "site_moments_μB": {"Pd": 0.05, "V": 1.39}, "spin_polarisation_at_fermi_level_percent": 32, "with_spin_orbit": {"sizes_of_spin_moments_μB": {"V": 1.37}, "net_spin_moment_μB_per_formula_unit": 1.36}, "without_it_on_the_same_k_points": {"sizes_of_spin_moments_μB": {"V": 1.37}, "net_spin_moment_μB_per_formula_unit": 1.36}, "list_of_orders": [{"order": "parallel spins", "energy_meV_per_magnetic_atom": 0}, {"order": "spins opposed in 1/6 of the V–V pairs at 5.97 Å", "energy_meV_per_magnetic_atom": 16.5}, {"order": "spins opposed in 1/3 of the V–V pairs at 5.97 Å", "energy_meV_per_magnetic_atom": 40}, {"order": "spins opposed in all of the V–V pairs at 5.97 Å (1.1 μB on V)", "energy_meV_per_magnetic_atom": 69}]}, "ground_state": {"method": "r²SCAN+rVV10", "program": "dft", "energy_above_hull_meV_per_atom": 137}, "notes_on_the_results": {"notes": ["The values with spin–orbit coupling rest on a further run, with no atom moved and the spins started along c. All the others leave it out. A first run with the coupling lost most or all of the spin moments, or their order, so the values with it are from a repeat, which started from larger moments and ended lower in energy.", "By their coarse meshes of k-points, the list's energies can be several meV off.", "This is the lowest state found from ten collinear starts. The list's distances and energies, per V, are from rougher runs with fewer k-points, on the structure relaxed from parallel spins. With the full k-points, and relaxed only where that promised a gain, the best other state of short period (spins opposed in 1/3 of the pairs at 5.97 Å) lies 42 meV per V higher. An order that turns over less often, as with two layers up and two down, or unevenly, as with one spin in four, lies closer to parallel spins, at +16.7 meV per V with the full k-points, but isn't counted as the best other state. The list leaves out further states, from +69 up."]}}